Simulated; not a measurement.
{"formula": "ReB4", "space_group": "P6_3/mmc", "property": "relaxed structure and ground state", "method": {"name": "revPBE+D3", "program": "dft", "in_general": "The crystal is relaxed with density functional theory in a plane-wave PAW code, using revPBE+D3, with spin. That is revPBE, a GGA functional, with the D3(BJ) correction for dispersion forces. DFT starts from a learned potential's guess (PET-MAD or PET-OMat) where that lies near the starting structure, and from the starting structure too where the guess goes far. A few collinear magnetic orders are tried wherever a moment survives, and the relaxation keeps the starting symmetry unless such an order lowers it. All this is at 0 K, for perfectly ordered crystals, without zero-point energy, spin–orbit coupling or a Hubbard U."}, "values": {"volume_Å3_per_atom": 7.82, "density_g_per_cm3": 9.75, "formation_energy_eV_per_atom": -0.257, "band_gap_eV": 0.0, "magnetic_order": "none"}, "structure": {"cell": {"a": 2.896, "c": 10.762}, "sites": [["Re", "2c", "1/3", "2/3", 0.25], ["B", "4f", "1/3", "2/3", 0.0419], ["B", "4f", "1/3", "2/3", 0.6149]], "relaxed_in": "revPBE+D3", "starting_structure": "a guess, made by putting its elements into the structure of WB4 from the Open Quantum Materials Database", "before_relaxation": {"space_group": "P6_3/mmc", "cell": {"a": 2.951, "c": 10.999}, "sites": [["Re", "2c", "1/3", "2/3", 0.25], ["B", "4f", "1/3", "2/3", 0.0454], ["B", "4f", "1/3", "2/3", 0.6109]]}}, "notes_on_the_results": {"notes": ["Relaxed ReB₄: space group P6_3/mmc, 10 atoms in the primitive cell, 7.82 Å³ per atom, 9.75 g/cm³", "Neighbours: Re has 8 B (6 at 2.22 and 2 at 2.24 Å) and 6 Re at 2.90 Å. B1 has 7 B (1 at 1.69, 3 at 1.85 and 3 at 1.90 Å) and 1 Re at 2.24 Å. B2 has 4 B (1 at 1.69 and 3 at 1.85 Å) and 3 Re at 2.22 Å.", "Formation energy: −0.257 eV per atom, from hcp Re (space group P6_3/mmc) and α-rhombohedral B (space group R-3m).", "Magnetism: no moments survive from a start with parallel spins.", "Band gap (revPBE+D3): none, so it is a metal. The density of states at the Fermi level, averaged over about 0.1 eV, is 0.19 per eV per atom."]}, "run_times": {"this_calculation": ["The learned potential PET-MAD, first guess at the structure, which DFT may not use (10 atoms): 10 s on 4 vCPUs (AMD EPYC).", "revPBE+D3 single point, 4 runs (10 atoms): from 4 s (192 k-points, spin-polarised) to 6 s (1,445 k-points) on 4 vCPUs (AMD EPYC), summing to 19 s.", "revPBE+D3 relaxation (10 atoms, 676 k-points, 6 steps): 7 s on 4 vCPUs (AMD EPYC).", "revPBE+D3 relaxation (10 atoms, 1,445 k-points, 5 steps): 3 s on 16 vCPUs (AMD EPYC).", "revPBE+D3 single point with band energies (10 atoms, 784 k-points, bands at 244 k-points): 6 s on 4 vCPUs (AMD EPYC).", "s-dftd3, D3 dispersion energies at several volumes (10 atoms): 2 s on 4 vCPUs (Intel Xeon).", "Together these used 3.7 vCPU-minutes."]}}